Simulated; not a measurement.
{"formula": "Sn5(BF4)F9", "space_group": "P2_1/c", "property": "point defect", "of": {"defect": "S on F's site", "site": ["F", "4e", 0.3038, 0.5249, 0.3711]}, "method": {"name": "r²SCAN+rVV10 supercell at one k-point, searched from several starting structures in PBEsol, corrected for its size, and set against HSE06's band edges", "program": "VASP 6.6.1, with our DFT code for the band edges and the permittivity, and pydefect 0.10.1 for the correction", "known_error": "Twenty-four acceptors' levels were 0.26 eV from measured ones on average, and mostly too deep; formation energies were 0.5 eV off for Schottky and Frenkel pairs, nearly all in halides, and a like calculation of neutral oxygen vacancies was 0.8 eV off."}, "notes": ["The remaining notes are on the crystal's structure and ground state.", "The gap of a halide in r²SCAN+rVV10 is typically 25 to 35% too narrow, by our tests."], "caution": "Some of these results are doubtful; see the notes after them.", "values": {"stable_charges": null, "transition_levels": null, "formation_energy_with_fermi_level_at_valence_band_top_eV": null, "formation_energy_with_fermi_level_in_mid_gap_eV": null}, "structure": {"cell": {"a": 13.453, "b": 7.546, "c": 13.801, "beta": 119.36}, "sites": [["Sn", "4e", 0.0517, 0.109, 0.3423], ["Sn", "4e", 0.1251, 0.5961, 0.5054], ["Sn", "4e", 0.2348, 0.084, 0.6811], ["Sn", "4e", 0.2982, 0.6096, 0.8183], ["Sn", "4e", 0.3791, 0.16, 0.9984], ["B", "4e", 0.4237, 0.6989, 0.1328], ["F", "4e", 0.0132, 0.1396, 0.9541], ["F", "4e", 0.078, 0.0908, 0.6834], ["F", "4e", 0.1179, 0.0162, 0.5026], ["F", "4e", 0.1452, 0.6229, 0.8242], ["F", "4e", 0.1934, 0.0307, 0.1639], ["F", "4e", 0.2017, 0.6952, 0.176], ["F", "4e", 0.2266, 0.1545, 0.0014], ["F", "4e", 0.2713, 0.1677, 0.3666], ["F", "4e", 0.3038, 0.5249, 0.3711], ["F", "4e", 0.3645, 0.6373, 0.6088], ["F", "4e", 0.3555, 0.5749, 0.0509], ["F", "4e", 0.445, 0.6388, 0.2362], ["F", "4e", 0.4741, 0.2244, 0.3688]], "relaxed_in": "r²SCAN+rVV10", "starting_structure": "a calculated one from the Materials Project"}, "ground_state": {"method": "r²SCAN+rVV10", "program": "our DFT code", "energy_above_hull_meV_per_atom": 0, "magnetic_order": "none"}, "notes_on_the_results": {"notes": ["Charges from +3 to −1 were calculated, in a supercell of 152 atoms whose images lie 13.8 Å apart. There, at one mean-value k-point, away from Γ, VASP relaxed 18 defect structures with PBEsol, and then, with r²SCAN+rVV10, the best at each charge that the defect held. A relaxation stops, often at its first step in the second functional, once it is predicted to gain under 4 meV more in the first or 8 meV in the second, and that gain is counted. One that runs out of steps may have up to 50 meV left. The size correction (after Kumagai and Oba) uses a static permittivity of 10.8 to 17.4 by axis. Of three sites it is on the one that is lowest at a charge of −1, by 0.19 and 0.21 eV in PBEsol. Its other charges were started only there, and on another site its levels may differ. Of the 13 sites that F has, only three were calculated.", "The band edges are HSE06's, by our DFT code, 4.9 eV apart. Aligned by the mean electrostatic potential, HSE06's valence-band top lies 0.38 eV below r²SCAN+rVV10's, and its conduction-band bottom 0.36 eV above r²SCAN+rVV10's, whose gap is 4.19 eV with the supercell's settings. These values leave out spin–orbit coupling, which narrows the ground state's gap by 0.03 eV. Unless it is said below, a deep level stays put while those edges move, so its depth changes by that edge's shift.", "The defect's levels aren't settled, since the perfect crystal itself may gain by the distortion that the defect sets off.", "What follows is what came out all the same, and none of it is settled. As the Fermi level rises through the gap, the defect's charge goes from +3 to +1, then 0, then −1. (+3/+1) lies 1.08 eV above the valence-band top and 3.85 eV below the conduction-band bottom. It takes more than one electron at once (negative U), and there the charge +2 lies 0.49 eV higher. (+1/0) isn't settled: it comes out 1.63 eV above the valence-band top and 3.30 eV below the conduction-band bottom, but would move towards the trapped hole's level by as much as that one is too deep. The crossing (+1/−1) doesn't depend on that, and lies 1.83 eV above the valence-band top. (0/−1) lies 2.03 eV above the valence-band top and 2.89 eV below the conduction-band bottom: its hole traps itself on and around one Sn (one with 3 F and 1 S neighbours). That comes from the closed shell's own orbital, counted from the band edge, which avoids the self-interaction that spreads such a carrier. This level moves with that edge, so HSE06's shift is no part of its depth.", "At a charge of −1, it has 3 Sn at 2.49 to 2.73 Å and 1 F at 2.90 Å, where F had 3 Sn at 2.08 to 2.84 Å and 1 F at 2.68 Å, and lies 0.3 Å off the site. At a charge of +1, it has 2 Sn at 2.35 to 2.63 Å, where F had 2 Sn at 2.08 to 2.45 Å (of which 1 Sn is now 3.58 Å away), and lies 1.7 Å off the site, and one F atom has moved 1.2 Å off its site. At a charge of +3, it has 2 Sn at 2.39 to 2.47 Å, where F had 2 Sn at 2.08 to 2.45 Å (of which 2 Sn are now 3.13 to 3.41 Å away), and lies 1.5 Å off the site, and 2 F atoms have moved 1.9 to 2.0 Å towards the defect's site. At a charge of 0 the defect has the trapped hole. 47% of its orbital is on one Sn, with 30% on one S and 7% on one F nearby. The Sn's 3 bonds to F, of 2.17 to 2.39 Å, shorten by between 0.12 and 0.20 Å, and its bond to S, of 2.64 Å, shortens by 0.15 Å. The Sn moves 0.30 Å relative to those neighbours.", "Formation energy, not settled: 0.69 eV with the Fermi level in mid-gap (−2.66 eV at the valence-band top and −1.78 eV at the conduction-band bottom), under the conditions of growth that favour the defect most, with chemical potentials, counted from the elements at 0 K, of −0.50 eV for S and −3.38 eV for F, in equilibrium with solid SnF₂ from our own calculations and solid SnS₂ from the Materials Project. Where the energy is below zero, the defect would form until it had moved the Fermi level.", "At a charge of 0 the defect can capture an electron from the conduction-band bottom, which frees 2.89 eV. Its luminescence isn't settled, since its levels aren't, so these numbers are only for information. The atoms then move, by 6.5 amu^½ Å in mass-weighted distance, and give 1.22 eV to phonons, so the emission peaks at 1.67 eV. Of that relaxation, 0.41 eV is the correction for the cell's size, mostly for the ions' polarisation beyond it. The motion and its forces are only those within the cell. By the forces that set off that motion, the phonons' mean energy is 45 meV, and so the Huang–Rhys factor is 27. That makes the band 0.55 eV wide at half its height in the cold, and 0.66 eV at 300 K. The two states' parabolas cross 0.57 eV up, which is the classical barrier to capture without light. Any error in HSE06's gap passes into these energies.", "No charge more positive than +3 was calculated, though it may reach one, so a level may be missing, and the formation energy too high. Only the nearest neighbours are listed, so longer bonds may be left out.", "The remaining notes are on the crystal's structure and ground state.", "The crystal's relaxation moved far from the starting structure."]}, "run_times": {"this_property": ["Our DFT code, r²SCAN single point, 2 runs (76 atoms): 9 s (9 k-points) and 35 s (45 k-points) on 16 vCPUs (AMD EPYC).", "Our DFT code, r²SCAN single point with band energies, 4 runs (76 atoms): from 26 s (24 k-points, bands at 4 k-points) to 70 s (9 k-points, bands at 52 k-points) on 16 vCPUs (AMD EPYC), summing to 3.1 min.", "Our DFT code, HSE06 single point with band energies (76 atoms, 9 k-points, bands at 3 k-points): 11 min on 32 vCPUs (AMD EPYC).", "Our DFT code, r²SCAN DFPT Γ-point phonons, permittivity and Born charges with their ground state (76 atoms, 9 k-points, further k-points of its own for the field's response): 6.0 min on 16 vCPUs (AMD EPYC).", "pydefect, finite-size charge corrections, 31 runs: 2 to 4 s each on 4 vCPUs, summing to 80 s.", "Its runs, timed or not, include those on the perfect crystal, and any on an element, but not those behind its hull of competing phases."]}}